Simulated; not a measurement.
{"fragment": "CNH2", "formula": "CH2N", "face": "ScSi(010)", "about": "Part of a network of reactions for the thermal atomic layer deposition of ScSi on itself. The slab was cut from the crystal at rev-vdW-DF2's lattice (a = 3.975, b = 9.870, c = 3.658 Å), and is 7.6 Å thick, with its lowest 50% of atoms held and Sc and Si outermost. In rev-vdW-DF2 it had the lowest surface energy of 26 endings of 9 low-index faces that aren't polar, each in its smallest cell, at chemical potentials midway between those of the film's equilibria with its two neighbouring solids. In rev-vdW-DF2's tests of this slab with Cl, CO and an adatom, a finer k-mesh than the energies' moved an energy of adsorption by up to 0.01 eV (0.6%), a wider cell (where the site was the same) by 0.007 eV (0.3%), and more held layers by 0.02 eV (1.1%), where the percentages are of those energies' mean size. Its low work function can bring the program's warning of density in the vacuum, but 7.5 Å more vacuum moved the energies of HN(CH₃)₂, CH₃ and Br by at most 0.001 eV (0.1% of their binding).", "method": "Plane-wave PAW DFT. rev-vdW-DF2 made the structures and vibrations, from starts that learned potentials proposed, and r²SCAN+rVV10, optB88-vdW and RPBE are single points on those structures. optB88-vdW is close kin to rev-vdW-DF2, so their agreement shows little, and RPBE has no dispersion, so it binds large fragments too weakly. A star marks what is adsorbed. Each fragment is alone in its cell on a clean face, where a film that grows is crowded and rough. Energies are electronic, with no zero-point energy unless they say so. The slab is Sc32Si32, with its lowest 32 atoms held, in a cell of 1.16 nm² by 22.5 Å, with a dipole correction. Its k-mesh is 2×2 shifted for structures and 3×3 for energies, which are extrapolated from a Gaussian smearing of 0.2 eV. Each energy had a search for lower electronic states. rev-vdW-DF2's also tested for a magnet, and the other methods have spin only where it found one. Free molecules and solids were relaxed in rev-vdW-DF2 too, in cells and meshes of their own, and each method has one cutoff for them and the slab. Atoms count as bonded within 1.22 times the sum of their covalent radii plus 0.1 Å, and hollows of different stacking aren't told apart. Wavenumbers are with the slab held still, so by the reduced mass the stretch of a bond to one of its atoms is too low, by up to about half where that atom is much the lighter.", "search": "The learned potential PET-MAD relaxed 40 starts, which were made by docking it at random sites. It then tried 16 changes to the lowest. Another learned potential relaxed 96 more starts. DFT relaxed 4 of the proposed structures.", "known_errors": ["Against 9 binding energies of H, O and small molecules on Ru, Rh and Ir, derived from measurements, the mean absolute error was 0.33 eV (29% of the mean size) in rev-vdW-DF2, 0.49 (43%) in r²SCAN+rVV10, 0.33 (29%) in optB88-vdW and 0.29 (25%) in RPBE. In rev-vdW-DF2, all of them were too strong. RPBE's error is mostly that of NH₃ and two alkanes, which it binds too weakly or not at all. In rev-vdW-DF2, 7 differences between them of over 0.2 eV (0.61 on average) were 25% off, and 100% had the right sign. So rev-vdW-DF2 missed our pass mark (0.2 eV and 25%, with differences under 50% off and 85% right in sign). Trends between faces are barely tested. No measured case had a halogen, a precursor or a large ligand, or was on Mo or a compound.", "A random 75 early fragments were searched again, about three times as hard and from another seed. In rev-vdW-DF2 that found a state over 0.1 eV lower (3% of a mean formation energy) in 6 of them, by at most 0.8 eV. The larger ones among them had had about 50 to 65 starts on PET-MAD, where later ones have 112."], "formation_energy_eV": {"reaction": "CH4(g) + NH3(g) → CNH2* + 2.5 H2(g)", "rev-vdW-DF2": 1.71, "r²SCAN+rVV10": 1.96, "optB88-vdW": 1.66, "RPBE": 2.48, "range": "0.82 eV, 42% of their mean size (0.30 eV without RPBE)", "signs": "agree"}, "in_rev-vdW-DF2": {"bonded": "C to 2 Sc and 2 Si; N to 1 Sc", "bonds_to_the_slab_Å": {"C1–Si(s)": [2.02, 2.02], "C1–Sc(s)": [2.2, 2.23], "N2–Sc(s)": [2.25]}, "own_bonds_Å": {"C1–N2": 1.48, "N2–H3": 1.03, "N2–H4": 1.03}, "bader_charge_e": -1.69, "bader_charges_e": {"C1": -1.29, "N2": -1.09, "H3": 0.35, "H4": 0.35}, "work_function_eV": {"clean": 2.93, "with_it": 2.77}, "d_band_centre_of_the_bonded_atoms_when_clean_eV": 1.38, "largest_move_of_a_slab_atom_Å": 0.21, "wavenumbers_cm-1": "174 260 347 434 443 478 859 1007 1091 1524 3301 3378", "poses_and_their_eV_above_it_on_the_structures_mesh": [["C to 2 Sc and 2 Si; N to 1 Sc", 0.0], ["C to 2 Sc and 1 Si; N to 1 Sc", 0.16], ["C to 3 Sc and 1 Si; N to 1 Sc", 0.2], ["C to 2 Sc and 1 Si; N to 1 Sc", 0.29]], "structure_Å": "C1 0.00 0.00 0.81; N2 0.64 -0.59 2.00; H3 -0.02 -1.12 2.58; H4 1.11 0.11 2.58; Si(s) 1.19 1.24 -0.25; Si(s) -1.14 -1.29 -0.25; Sc(s) -1.52 1.40 0.06; Sc(s) 1.56 -1.43 0.12"}, "run_times": ["a search for a fragment's poses with the learned potential PET-MAD (68 atoms): 159 s on 16 vCPUs (AMD EPYC).", "relaxations with a learned potential, and not DFT (68 atoms): 23 s on one shared H100.", "rev-vdW-DF2 relaxation of a slab, 5 runs (64 to 68 atoms): 52 to 158 s each on 16 vCPUs (AMD EPYC, Intel Xeon).", "rev-vdW-DF2 single point on a slab, with a search for lower electronic states, 3 runs (64 to 68 atoms): 38 to 388 s each on 16 vCPUs (AMD EPYC, Intel Xeon).", "r²SCAN+rVV10 single point on a slab, with a search for lower electronic states, 2 runs (64 to 68 atoms): 267 to 302 s each on 16 vCPUs (Intel Xeon).", "optB88-vdW single point on a slab, with a search for lower electronic states, 2 runs (64 to 68 atoms): 47 to 54 s each on 16 vCPUs (AMD EPYC).", "RPBE single point on a slab, with a search for lower electronic states, 2 runs (64 to 68 atoms): 51 to 60 s each on 16 vCPUs (Intel Xeon).", "rev-vdW-DF2 force constants of an adsorbate by finite differences in the DFT code (68 atoms): 247 s on 16 vCPUs (AMD EPYC)."]}